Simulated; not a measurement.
{"formula": "V9Te8", "space_group": "P1", "property": "surface energy and band edges", "of": {"face": "(0 1 0)", "terminations": ["Te, with Te at 0.12 Å, V at 0.42 Å and V at 0.78 Å beneath it as cut", "Te, with Te at 0.11 Å, V at 0.42 Å and V at 0.82 Å beneath it as cut"]}, "method": {"name": "r²SCAN on a slab", "program": "dft"}, "notes": ["The cut breaks 7.1 V–Te (2.75 to 3.02 Å) bonds per nm², for the two new faces together.", "The slab's two sides differ, so its energy and stress are their means, and any pair of numbers is in the order of the terminations.", "The slab is bare and stoichiometric. A learned potential (PET-OMat) chose its cut.", "The values leave out spin–orbit coupling.", "The remaining notes are on the crystal's structure and ground state.", "r²SCAN can choose the wrong magnetic order, or give one to a crystal that really has none."], "caution": "Some of these results are doubtful; see the notes after them.", "values": {"mean_surface_energy_J_per_m2": null, "ionisation_energy_eV": null, "electron_affinity_eV": null}, "structure": {"cell": {"a": 7.33, "b": 7.308, "c": 7.928, "alpha": 74.07, "beta": 74.75, "gamma": 85.78}, "sites": [["V", "1a", 0, 0, 0], ["V", "1a", 0.0157, -0.0572, 0.5045], ["V", "1a", 0.0875, 0.7074, 0.8316], ["V", "1a", 0.0862, 0.7027, 0.2572], ["V", "1a", 0.1632, 0.4154, 0.0914], ["V", "1a", 0.1479, 0.4668, 0.5963], ["V", "1a", 0.3682, 0.7855, 0.9515], ["V", "1a", 0.3488, 0.777, 0.4615], ["V", "1a", 0.8004, 0.625, 0.1354], ["Te", "1a", 0.277, 0.0596, 0.664], ["Te", "1a", 0.2908, 0.0435, 0.1573], ["Te", "1a", 0.4331, 0.5114, 0.7615], ["Te", "1a", 0.4257, 0.5016, 0.259], ["Te", "1a", 0.7486, 0.908, 0.8334], ["Te", "1a", 0.7453, 0.8949, 0.3313], ["Te", "1a", 0.8984, 0.3563, 0.4244], ["Te", "1a", 0.8819, 0.3733, 0.9265]], "relaxed_in": "r²SCAN", "starting_structure": "a calculated one from the Materials Project", "slab": {"atoms": 102, "thickness_A": 21.1, "surface_cell": {"a": 9.27, "b": 12.13, "gamma": 85.3}}}, "ground_state": {"method": "r²SCAN", "program": "dft", "energy_above_hull_meV_per_atom": 62, "magnetic_order": "antiferromagnetic"}, "notes_on_the_results": {"notes": ["As cut, the slab has an electric field inside, from a polar cut or from charge that passes between its sides, and it wasn't relaxed. Another termination of this face needn't have one. Such a field tilts a slab's levels, and makes its energy depend on its thickness. So its figures are unreliable, and none is given as a value.", "The remaining notes are on the crystal's structure and ground state.", "The crystal's relaxation moved far from the starting structure.", "The ground state's band edges weren't searched for again with spin–orbit coupling, so its gap with that may be too wide.", "Without a U, the gap in r²SCAN of a compound with moments on an open d shell can be several times too narrow."], "on_the_method": {"known_error": "None applies, since it gives no value."}}, "run_times": {"this_property": ["The learned potential PET-OMat, first guess at the structure, which DFT may not use (34 atoms): 13 s on 4 vCPUs (Intel Xeon).", "The learned potential PET-OMat, screening and relaxations of candidate slabs, 7 runs: from 9 s (at most 96 atoms) to 3.9 min (at most 138 atoms, 4 faces) on 16 vCPUs, summing to 15 min.", "r²SCAN single point, 12 runs (spin-polarised): from 44 s (34 atoms, 42 k-points) to 9.2 min (170 atoms, 6 k-points, cell with vacuum) on 16 vCPUs (AMD EPYC), summing to 53 min.", "r²SCAN single point (102 atoms, 30 k-points, spin-polarised, cell with vacuum): 21 min on 32 vCPUs (Intel Xeon).", "r²SCAN relaxation in a fixed cell, 3 runs (spin-polarised, cell with vacuum): from 3.9 min (68 atoms, 6 k-points, 5 steps) to 11 min (102 atoms, 12 k-points, 6 steps) on 16 vCPUs (AMD EPYC), summing to 20 min.", "r²SCAN single point with band energies, 3 runs (spin-polarised): from 23 s (34 atoms, 12 k-points, bands at 1 k-point) to 15 min (102 atoms, 30 k-points, bands at 14 k-points, cell with vacuum) on 16 vCPUs (AMD EPYC), summing to 16 min.", "HSE06 single point with band energies, 2 runs (34 atoms, 8 k-points, bands at 2 k-points, spin-polarised): 91 s to 2.1 min each on 32 vCPUs (AMD EPYC).", "PBEsol+U single point (34 atoms, 4 k-points, spin-polarised): 3 s on one H100 GPU.", "PBEsol+U single point, 3 runs (34 atoms, 4 k-points, spin-polarised): 20 to 52 s each on 4 vCPUs, summing to 2.0 min.", "PBEsol+U search for the lowest filling of the orbitals (34 atoms, 4 k-points, spin-polarised, light settings): 2.3 min on 16 vCPUs (AMD EPYC).", "HSE06 single point, with its SCF unconverged (68 atoms, 6 k-points, spin-polarised, cell with vacuum): 27 min on 32 vCPUs (Intel Xeon).", "HSE06 single point (68 atoms, 6 k-points, spin-polarised, cell with vacuum): 6.1 h on 32 vCPUs (Intel Xeon).", "r²SCAN single point, out of memory, 2 runs (170 atoms, 24 k-points, spin-polarised, cell with vacuum): 15 to 16 s each on 16 vCPUs (AMD EPYC).", "Together these used 251 vCPU-hours and 3 s of an H100.", "These runs were for 4 cuts of its faces together."]}}